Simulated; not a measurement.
{"formula": "Sr2GdSbO6", "space_group": "P2_1/c", "property": "altermagnetism and spin splitting", "method": {"name": "r²SCAN", "program": "dft", "known_error": "Its classing of a given order agreed with a second analysis for all 137 antiferromagnets in our tests, and r²SCAN overstated the largest splitting by 40% in the one metal that we set against photoemission (Yang et al., arXiv:2405.12575)."}, "notes": ["These values belong to the calculated collinear order, which may well not be the real one, and another order would have others.", "A mean splitting is over a k-mesh with points where symmetry allows no splitting, which in our tests made it typically 5% too low, and can hide most of a small one.", "The remaining notes are on the crystal's structure and ground state.", "The gap in r²SCAN is typically 20 to 30% too narrow, by our tests.", "r²SCAN can choose the wrong magnetic order, or give one to a crystal that really has none."], "caution": "Some of these results are doubtful; see the notes after them.", "structure": {"cell": {"a": 5.841, "b": 5.915, "c": 10.124, "beta": 124.95}, "sites": [["Sr", "4e", 0.2594, 0.0367, 0.7504], ["Gd", "2a", 0, 0, 0], ["Sb", "2d", 0.5, 0, 0.5], ["O", "4e", 0.1863, 0.0241, 0.2674], ["O", "4e", 0.27, 0.6962, 0.0414], ["O", "4e", 0.3525, 0.2275, 0.0449]], "relaxed_in": "r²SCAN", "starting_structure": "a calculated one from the Open Quantum Materials Database"}, "values": {"is_altermagnet": true, "largest_spin_moment_within_a_sphere_μB": 6.84, "wave_type": "d", "mean_splitting_in_the_top_1_eV_of_filled_states_eV": 0.019, "mean_splitting_in_the_bottom_1_eV_of_empty_states_eV": 0.003, "largest_splitting_in_those_filled_states_eV": 0.126, "is_clearly_below_other_sorts_of_order": false, "best_other_order_less_best_altermagnet_meV_per_magnetic_atom": 0.0}, "ground_state": {"method": "r²SCAN", "program": "dft", "energy_above_hull_meV_per_atom": 0, "magnetic_order": "antiferromagnetic", "kind_of_order_is_decided_in_this_method": false}, "notes_on_the_results": {"notes": ["In the calculated order, spins are parallel out to 5.84 Å, and opposed in all of the Gd–Gd pairs at 5.86 Å and in all at 5.88 Å. The real crystal's pattern can be another.", "It is an altermagnet, of d-wave type. No translation or inversion takes one spin's atoms to the other's, but a twofold screw rotation does. So the two spins' bands are split, with a sign that changes across two surfaces through Γ. Of the orders that were searched, the best that isn't an altermagnet lies within 0.5 meV per Gd of it, which is too close to rank. That compares the best order of each sort on the structure and k-points of the search's rougher runs, and so leaves out what each gains by relaxing. The two oppose about the same shares of the near pairs of spins, so a list of orders by those shares may show them as one. An order that alternates from cell to cell is no altermagnet. For each of the 7 distinct ways to double the cell, the one that is most like this order was also run, with no atom moved from this order's own relaxed structure. The lowest of those, which alternates across the (110) planes, lies within 0.5 meV per Gd of it, which is too close to rank. The energy that is given for the best other order counts the lowest of the doubled cells too.", "The splittings leave out spin–orbit coupling, and are between each band and the same band of the other spin at its k-point. The largest splitting found in the top 1 eV of the filled states is 0.13 eV, between −0.51 and −0.38 eV from the valence top, at a point near k = (0.1, 0.3, 0.02). Bands are paired in order of energy, which understates a splitting where they cross. Here k is in the reciprocal axes of the conventional cell.", "The remaining notes are on the crystal's structure and ground state.", "Learned potentials relaxed some other structures of this formula and put them higher, and DFT didn't calculate them, so one may still be lower.", "The magnetic order is undecided, since the lowest states are too close to rank with confidence.", "The gap depends on the order: in r²SCAN and on the same k-points, another state, with a net moment of 7.0 μB per formula unit, has a gap that is 0.17 eV narrower."]}, "run_times": {"this_property": ["r²SCAN single point, 8 runs (spin-polarised): from 17 s (20 atoms, 64 k-points) to 35 s (40 atoms, 32 k-points) on 16 vCPUs (AMD EPYC), summing to 3.5 min."]}}